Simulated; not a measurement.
{"formula": "NbPt", "space_group": "Pmma", "property": "surface energy and work function", "of": {"face": "(0 0 1)", "termination": "Pt, with Nb at 0.75 Å beneath it as cut"}, "method": {"name": "r²SCAN on a slab", "program": "dft", "known_error": "In our r²SCAN tests, work functions were 0.2 eV too low on average and up to 0.7 (37 faces of 16 crystals), and five elements' mean surface energies within 21% of measurement; compounds' are untested."}, "notes": ["The surface stress is rough: in our test on one face of a metal, it went from 0.8 to 1.9 N/m with the mesh and the thickness.", "The cut breaks 31.0 Nb–Pt (2.85 Å) and 15.5 Pt–Pt (2.90 Å) bonds per nm², for the two new faces together.", "The slab is bare and stoichiometric. A learned potential (PET-OMat) chose its cut and starting positions, from which r²SCAN relaxed it. A reconstruction may have been missed, and no other thickness was tried.", "The values leave out spin–orbit coupling.", "The remaining notes are on the crystal's structure and ground state.", "A real form can lie above another if it is made at high pressure or temperature. DFT can also misrank two forms, as r²SCAN puts rutile above anatase, and hcp Co above bcc."], "caution": "Some of these results are doubtful; see the notes after them.", "values": {"surface_energy_J_per_m2": 2.11, "work_function_eV": 4.98, "tensile_surface_stress_averaged_over_directions_N_per_m": 0.9, "outer_atoms_move_out_from_slab_middle_A": {"Pt": -0.17}}, "structure": {"cell": {"a": 4.644, "b": 2.781, "c": 5.036}, "sites": [["Nb", "2e", 0.25, 0, 0.1795], ["Pt", "2f", 0.25, 0.5, 0.6727]], "relaxed_in": "r²SCAN", "starting_structure": "a calculated one from the Materials Project", "slab": {"atoms": 12, "thickness_A": 15.1, "surface_cell": {"a": 2.78, "b": 4.64, "gamma": 90.0}}}, "ground_state": {"method": "r²SCAN", "program": "dft", "energy_above_hull_meV_per_atom": 20, "magnetic_order": "ferromagnetic", "kind_of_order_is_decided_in_this_method": false}, "notes_on_the_results": {"notes": ["The slab loses the crystal's weak moments, of up to 0.24 μB, so its energy is counted from the crystal without them.", "The crystal itself has a stress across the face that comes to 0.5 N/m, so the surface stress may be off by about as much.", "The remaining notes are on the crystal's structure and ground state.", "The crystal lies 20 meV per atom above another structure of this formula, one built by analogy with a form of VPt, in space group P4/mmm.", "The magnetic order is undecided, since the lowest states are too close to rank with confidence. DFT often gives a metal weak moments that the real one lacks, so this one's may not be real."]}, "run_times": {"this_property": ["The learned potential PET-OMat, first guess at the structure, which DFT may not use (4 atoms): 9 s on 4 vCPUs (AMD EPYC).", "The learned potential PET-OMat, screening and relaxations of candidate slabs, 3 runs (at most 96 atoms): from 15 s (1 face) to 45 s (12 faces) on 16 vCPUs, summing to 83 s.", "r²SCAN relaxation in a fixed cell, 4 runs (spin-polarised, cell with vacuum): from 3.0 min (12 atoms, 104 k-points, 3 steps) to 12 min (12 atoms, 104 k-points, 6 steps) on 16 vCPUs (AMD EPYC), summing to 23 min.", "r²SCAN single point, 6 runs: from 20 s (4 atoms, 3,120 k-points, spin-polarised) to 92 s (12 atoms, 220 k-points, spin-polarised, cell with vacuum) on 16 vCPUs (AMD EPYC), summing to 5.5 min.", "r²SCAN single point (4 atoms, 3,120 k-points): 11 s on 4 vCPUs (AMD EPYC).", "Together these used 8.0 vCPU-hours.", "These runs were for 3 cuts of its faces together."]}}